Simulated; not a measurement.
{"formula": "Ag3Zn", "space_group": "Pmmn", "property": "optical response and colour of a metal", "method": {"name": "r²SCAN", "program": "dft", "known_error": "In our tests on 21 metals, its reflectance near 633 nm missed the measured one by 4 percentage points in the median, but by 19 to 28 in copper, TiN and AuAl₂, and in an earlier test by 38 in VN."}, "notes": ["The spectrum is that of independent particles, without local fields or spin–orbit coupling. The free electrons' damping isn't calculated, but taken as 0.1 eV. The transitions between bands are smeared by 0.1 eV, and their lifetimes, which would smooth peaks and dips, are left out.", "A reflectance is a flat surface's at normal incidence, and the colour is that of its mirror reflection in daylight. They and ε are means over polarisations. The film is free-standing and has that mean ε, and the sunlight is AM1.5G. The sphere is far smaller than the wavelength, and a value for a range is a mean over photon energy.", "r²SCAN puts the filled d bands of Ag too high, so any transitions from them begin too low, in a true metal by some tenths of an eV.", "The lowest plasmon is taken as the first energy at which ε₁ rises through zero with an ε₂ under 2, or under 5 if that zero is sharp."], "values": {"unscreened_plasma_energy_of_free_electrons_eV": 8.46, "least_unscreened_plasma_energy_over_polarisations_eV": 7.87, "polarisation_of_plasmon_and_onset": "along a", "lowest_plasmon_eV": null, "interband_onset_eV": null, "reflectance_percent": {"450 nm": 80, "550 nm": 93, "633 nm": 93, "650 nm": 93}, "permittivity_at_633_nm": {"ε1": -23, "ε2": 4.6}, "interband_ε2": {"0.5 eV": 24, "0.75 eV": 21, "1 eV": 32, "1.25 eV": 21, "1.5 eV": 11, "2 eV": 3.3, "3 eV": 2.1, "5 eV": 4.0}, "plasmonic_quality_−ε1/ε2_at_633_nm": 5.0, "colour_CIELAB": {"L*": 97, "a*": -3, "b*": 8, "C*": 8}, "sunlight_absorbed_by_an_opaque_piece_percent": 11, "daylight_through_a_10_nm_film_percent": 43, "width_of_hyperbolic_range_eV": 0.0, "absorption_of_a_small_sphere_in_water_um2_per_um3": {"400 to 700 nm": 20, "700 to 1350 nm": 1.0}, "mean_interband_ε2_from_800_to_2500_nm": 22}, "structure": {"origin_choice": 2, "cell": {"a": 4.664, "b": 5.719, "c": 4.932}, "sites": [["Ag", "2a", 0.25, 0.25, 0.1595], ["Ag", "4e", 0.25, 0.5005, 0.6689], ["Zn", "2b", 0.25, 0.75, 0.1729]], "relaxed_in": "r²SCAN", "starting_structure": "a calculated one from the Alexandria database"}, "ground_state": {"method": "r²SCAN", "program": "dft", "energy_above_hull_meV_per_atom": 18, "magnetic_order": "none"}, "notes_on_the_results": {"notes": ["The free electrons' plasma energy is 8.46 eV (9.3 along a, 7.9 along b and 8.1 along c). The plasmon is given for light polarised along a, where the crystal conducts best. That polarisation's ε₁ first rises through zero at 7.32 eV, but with an ε₂ of 2.1 that is too damped to count as a plasmon. With such a loss a zero counts only if its width is under a fifth of its energy, and this one's width is 5.46 eV. That polarisation has no plasmon up to 23 eV.", "Up to 8 eV, the mean ε₂ of the transitions between bands has local peaks of 32 at 1.0 eV and 4.4 at 4.4 eV. For light polarised along a, the ε₂ of the transitions between bands is already over 1 at 0.3 eV, the lowest energy that is looked at, so no onset is given. But it falls under 1 higher up. Counting only energies below 5 eV, it stays there longest from 1.27 eV, and that stretch ends at 2.51 eV.", "At 633 nm, depending on the polarisation, it reflects 96% along a, 91% along b and 91% along c, a contrast of 5 points.", "Between 0.5 and 5 eV, a small sphere of it in water absorbs with its most prominent peak at 3.33 eV, where its cross-section for each volume is 169 μm² per μm³ and ε is −3.6 + 1.4i for the polarisation that absorbs most. The sphere's plasmon needs ε₁ near −3.5 and a small ε₂.", "From 7.21 eV to 7.32 eV, ε₁ is negative for one polarisation and positive for another. But to count as hyperbolic it has to be larger in size than ε₂ in both, and no such range is 0.05 eV wide. Within that stretch it comes nearest at 7.25 eV, where ε is −0.05 + 2.1i along a, 0.05 + 2.0i along b and 0.03 + 2.1i along c."]}, "run_times": {"this_property": ["r²SCAN single point with independent-particle optics (8 atoms, 480 k-points, 240-point k-mesh for the optics, 112 bands, k·p interpolation between the k-points): 2.5 min on 4 vCPUs (Intel Xeon)."]}}